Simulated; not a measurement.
{"formula": "Nb3V2Ge3", "space_group": "P6_3/mcm", "property": "Bader charges", "method": {"name": "r²SCAN, with Bader's analysis of the density", "program": "our DFT code", "known_error": "In our tests on over 100 crystals, our DFT code's and VASP's mean charges of an element differed by 0.01 e in the median, and by about 0.3 e at most, in perchlorates, where our DFT code's match a calculation with all the electrons."}, "notes": ["A Bader charge is not an oxidation state: in a salt it's usually smaller, and in an alloy it also counts how the atoms share the space.", "Our own script averages the atoms' charges, and gives any maximum of the density on a bond between two like atoms of a non-metal or metalloid to those atoms.", "Electrons between the atoms, as in an electride, count as an atom's unless the density has a maximum there."], "caution": "The crystal's structure or ground state is in some doubt; see the notes after the results.", "structure": {"cell": {"a": 7.501, "c": 5.068}, "sites": [["Nb", "6g", 0.2415, 0, 0.25], ["V", "4d", "1/3", "2/3", 0], ["Ge", "6g", 0.5982, 0, 0.25]], "relaxed_in": "r²SCAN", "starting_structure": "a calculated one from the Alexandria database"}, "values": {"mean_charges_e": {"Nb": 0.76, "V": 0.79, "Ge": -1.29}, "mean_basin_volumes_Å3": {"Nb": 15.9, "V": 10.8, "Ge": 18.1}}, "ground_state": {"method": "r²SCAN", "program": "our DFT code", "energy_above_hull_meV_per_atom": 25, "magnetic_order": "ferromagnetic", "kind_of_order_is_decided_in_this_method": false}, "notes_on_the_results": {"notes": ["The remaining notes are on the crystal's structure and ground state.", "The magnetic order is undecided, since the lowest states are too close to rank with confidence. DFT often gives a metal weak moments that the real one lacks, so this one's may not be real."]}, "run_times": {"this_property": ["Our DFT code, r²SCAN single point with Bader charges (16 atoms, 490 k-points, spin-polarised): 35 s on 16 vCPUs (AMD EPYC)."]}}